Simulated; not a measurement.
{"formula": "Ca2YPt4Ge3", "space_group": "P-4m2", "property": "plasma frequency and Fermi velocity", "method": {"name": "r²SCAN", "program": "The DFT code and BoltzTraP2 26.3.1", "known_error": "In our tests on 28 metals, its plasma frequencies missed the measured ones by 13% in the median and were mostly too high, most of all in the magnets Fe and FeSn, at 1.7 and 2.6 times the measured."}, "notes": ["BoltzTraP2 interpolated the bands from 252 irreducible k-points. The sums over the Fermi surface are at 300 K, without spin–orbit coupling. The plasma frequency is Drude's, unscreened. All electrons are taken to have one mean free path λ, which isn't calculated. Correlations that make electrons heavier are left out."], "values": {"plasma_frequency_eV": 3.53, "rms_fermi_velocity_1e5_m_per_s": 4.71, "resistivity_times_mean_free_path_1e-16_ohm_m2": 19.2, "lowest_plasma_frequency_eV": 2.98, "highest_plasma_frequency_eV": 3.78, "resistivity_times_mean_free_path_along_best_axis_1e-16_ohm_m2": 16.4, "resistivity_times_mean_free_path_along_worst_axis_1e-16_ohm_m2": 29.7}, "structure": {"cell": {"a": 4.272, "c": 11.043}, "sites": [["Ca", "2g", 0, 0.5, 0.2729], ["Y", "1a", 0, 0, 0], ["Pt", "1c", 0.5, 0.5, 0.5], ["Pt", "1d", 0, 0, 0.5], ["Pt", "2g", 0, 0.5, 0.8405], ["Ge", "1b", 0.5, 0.5, 0], ["Ge", "2g", 0, 0.5, 0.622]], "relaxed_in": "r²SCAN", "starting_structure": "a calculated one from the Alexandria database"}, "ground_state": {"method": "r²SCAN", "program": "dft", "energy_above_hull_meV_per_atom": 109, "magnetic_order": "none"}, "notes_on_the_results": {"notes": ["The plasma frequency is 3.78 eV in the ab plane and 2.98 along c, with a root mean square of 3.53. On their own k-mesh, these sums have 0.43 states per eV and atom at the Fermi level.", "The resistivity times λ is 16.4 × 10⁻¹⁶ Ω m² in the ab plane and 29.7 along c, with a harmonic mean of 19.2."]}, "run_times": {"this_property": ["r²SCAN single point with band energies (10 atoms, 256 k-points, bands at 50 k-points): 67 s on 4 vCPUs (Intel Xeon).", "r²SCAN single point with band energies, 4 runs (10 atoms, 256 k-points): from 19 s (bands at 105 k-points) to 63 s (bands at 320 k-points) on 16 vCPUs (Intel Xeon), summing to 2.7 min.", "BoltzTraP2, band interpolation and Boltzmann transport, 3 runs (10 atoms, 7 bands): from 4 s (50 irreducible k-points) to 5 s (252 irreducible k-points) on 4 vCPUs (AMD EPYC), summing to 13 s.", "Together these used 49 vCPU-minutes."]}}